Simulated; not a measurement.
{"formula": "MoPd12In3", "space_group": "P4/mmm", "property": "plasma frequency and Fermi velocity", "method": {"name": "r²SCAN", "program": "The DFT code and BoltzTraP2 26.3.1", "known_error": "In our tests on 28 metals, its plasma frequencies missed the measured ones by 13% in the median and were mostly too high, most of all in the magnets Fe and FeSn, at 1.7 and 2.6 times the measured."}, "notes": ["BoltzTraP2 interpolated the bands from 225 irreducible k-points. The sums over the Fermi surface are at 300 K, without spin–orbit coupling. The plasma frequency is Drude's, unscreened. All electrons are taken to have one mean free path λ, which isn't calculated. Correlations that make electrons heavier are left out.", "These are the figures of the magnetic order that is given, and can change much with that order.", "The remaining notes are on the crystal's structure and ground state.", "r²SCAN can give a metal moments that are too large, or that the real one lacks, and can choose the wrong order."], "caution": "The crystal's structure or ground state is in some doubt; see the notes after the results.", "structure": {"cell": {"a": 3.953, "c": 16.067}, "sites": [["Mo", "1a", 0, 0, 0], ["Pd", "1c", 0.5, 0.5, 0], ["Pd", "1d", 0.5, 0.5, 0.5], ["Pd", "2h", 0.5, 0.5, 0.2439], ["Pd", "4i", 0, 0.5, 0.1165], ["Pd", "4i", 0, 0.5, 0.3732], ["In", "1b", 0, 0, 0.5], ["In", "2g", 0, 0, 0.2504]], "relaxed_in": "r²SCAN", "starting_structure": "a calculated one from the Alexandria database"}, "values": {"plasma_frequency_eV": 3.24, "rms_fermi_velocity_1e5_m_per_s": 3.8, "resistivity_times_mean_free_path_1e-16_ohm_m2": 19.5, "lowest_plasma_frequency_eV": 1.83, "highest_plasma_frequency_eV": 3.76, "resistivity_times_mean_free_path_along_best_axis_1e-16_ohm_m2": 14.8, "resistivity_times_mean_free_path_along_worst_axis_1e-16_ohm_m2": 52.7, "spin_polarisation_of_current_percent": 1}, "ground_state": {"method": "r²SCAN", "program": "dft", "energy_above_hull_meV_per_atom": 15, "magnetic_order": "ferromagnetic", "kind_of_order_is_decided_in_this_method": false}, "notes_on_the_results": {"notes": ["The plasma frequency is 3.76 eV in the ab plane and 1.83 along c, with a root mean square of 3.24.", "The resistivity times λ is 14.8 × 10⁻¹⁶ Ω m² in the ab plane and 52.7 along c, with a harmonic mean of 19.5.", "The mean plasma frequency is 2.31 eV for the majority spin and 2.28 eV for the minority spin, which add in squares. In these sums the two spins have 0.26 and 0.18 states per eV and atom, with root-mean-square velocities of 3.51 and 4.18 × 10⁵ m/s. With one relaxation time, the current's spin polarisation is 1%, in favour of the majority spin.", "The remaining notes are on the crystal's structure and ground state.", "The magnetic order is undecided, since the lowest states are too close to rank with confidence."]}, "run_times": {"this_property": ["r²SCAN single point with band energies, 7 runs (16 atoms, 1,152 k-points, spin-polarised): from 48 s (bands at 44 k-points) to 2.0 min (bands at 160 k-points) on 16 vCPUs, summing to 9.0 min.", "BoltzTraP2, band interpolation and Boltzmann transport, 3 runs (16 atoms): from 5 s (21 bands, 44 irreducible k-points) to 6 s (23 bands, 225 irreducible k-points) on 4 vCPUs (Intel Xeon), summing to 17 s.", "Together these used 2.4 vCPU-hours."]}}